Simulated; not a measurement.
{"formula": "GdHBr2", "space_group": "P6_3/mmc", "property": "one free layer's structure and bands, and the energy to peel it off the crystal", "method": {"name": "r²SCAN+rVV10, with HSE06 for the gap that is marked so", "program": "dft", "known_error": "Layers with moments or a Hubbard U are all but untested against measurement, and in our tests of r²SCAN+rVV10 on others its exfoliation energies lay within the wide scatter of measurements for three crystals and 35% under the one measurement for a fourth, the gaps of 11 monolayers were on average a fifth narrower than tunnelling spectra give on a substrate (which itself narrows them), and the ionisation energies of three dichalcogenides were within 0.15 eV of the usual values on a substrate, so that with the narrow gaps their affinities came out 0.4 to 0.6 eV too large, while wide-gap BN's ionisation energy was 1.5 eV too small. Those tests were all without HSE06."}, "notes": ["The gap is called direct or indirect in the zone of the layer's magnetic cell.", "X lies along the layer's a, and Y along its b.", "Here k is in the reciprocal vectors of the layer's cell.", "The layer's values leave out spin–orbit coupling.", "The free layer keeps the order of spins that it has within the crystal, and no other was tried.", "The shortest contact between the crystal's layers is Br–Br.", "The layer was relaxed with about 14 Å of vacuum between its images, keeping its symmetry, and wasn't tested for distortions or unstable vibrations. Its cell is converged to about 0.3% by its stress, with any steps made between relaxations in fixed cells.", "The space group and the ground state are the bulk crystal's, as are the sizes of the errors in the later notes, though their warnings about the method hold for the layer too.", "The remaining notes are on the crystal's structure and ground state.", "The gap of a halide in r²SCAN+rVV10 is typically 25 to 35% too narrow, by our tests.", "r²SCAN+rVV10 can choose the wrong magnetic order, or give one to a crystal that really has none."], "caution": "Some of these results are doubtful; see the notes after them.", "structure": {"free_layer": {"layer_group_in_its_standard_setting": "p-6m2", "cell": {"a": 6.691, "b": 7.726, "gamma": 90.0}, "columns": ["element", "x", "y", "height_Å", "moment_within_its_sphere_μB"], "atoms": [["Gd", 0.1667, 0.25, 0.0, 6.86], ["Gd", 0.1667, 0.75, 0.0, -6.86], ["Gd", 0.6667, 0.0, 0.0, -6.86], ["Gd", 0.6667, 0.5, 0.0, 6.86], ["H", 0.0001, 0.0, 0.0, 0.01], ["H", 0.0001, 0.5, 0.0, -0.01], ["H", 0.5001, 0.25, 0.0, -0.01], ["H", 0.5001, 0.75, 0.0, 0.01], ["Br", 0.3333, 0.0, -1.921, 0.01], ["Br", 0.3333, 0.5, -1.921, -0.01], ["Br", 0.8333, 0.25, -1.921, -0.01], ["Br", 0.8333, 0.75, -1.921, 0.01], ["Br", 0.3333, 0.0, 1.921, 0.01], ["Br", 0.3333, 0.5, 1.921, -0.01], ["Br", 0.8333, 0.25, 1.921, -0.01], ["Br", 0.8333, 0.75, 1.921, 0.01]], "relaxed_in": "r²SCAN+rVV10"}, "bulk_crystal": {"cell": {"a": 3.863, "c": 13.978}, "sites": [["Gd", "2b", 0, 0, 0.25], ["H", "2c", "1/3", "2/3", 0.25], ["Br", "4f", "1/3", "2/3", 0.6127]], "relaxed_in": "r²SCAN+rVV10", "starting_structure": "a calculated one from the Open Quantum Materials Database"}}, "values": {"exfoliation_energy_meV_per_Å2": 13.8, "exfoliation_energy_meV_per_atom": 45, "layer_band_gap_eV": 3.57, "layer_gap_is_direct": null, "layer_least_direct_gap_eV": 3.58, "layer_least_direct_gap_at": "a point near k = (0.03, 0.28)", "layer_band_gap_hse06_eV": 4.98, "layer_ionisation_energy_eV": 7.18, "layer_electron_affinity_eV": 3.61, "layer_magnetic_order": "antiferromagnetic", "layer_thickness_between_outermost_nuclei_Å": 3.84, "layer_strain_when_freed_percent": 0.0, "layer_spacing_in_the_crystal_Å": 6.99, "shortest_contact_between_layers_Å": 3.86}, "ground_state": {"method": "r²SCAN+rVV10", "program": "dft", "energy_above_hull_meV_per_atom": 0, "magnetic_order": "antiferromagnetic"}, "notes_on_the_results": {"notes": ["The layer's gap comes out indirect, with its valence top at a point near k = (0.03, 0.28) and its conduction bottom at Y, but by under 0.1 eV, too little for the method to settle.", "In HSE06, by the DFT code, at the same positions and without spin–orbit coupling, the layer's gap is 4.98 eV. The crystal's gap in HSE06 is 4.60 eV.", "The cell given is the layer's magnetic one, with 4 times the area of its chemical cell."]}, "run_times": {"this_property": ["r²SCAN+rVV10 single point, 5 runs (32 atoms, 24 k-points, spin-polarised): 12 to 23 s each on 16 vCPUs, summing to 78 s.", "r²SCAN+rVV10 single point, 2 runs (16 atoms, 12 k-points, spin-polarised, cell with vacuum): 24 to 56 s each on 4 vCPUs.", "r²SCAN+rVV10 relaxation in a fixed cell, 2 runs (spin-polarised): 20 s (32 atoms, 24 k-points, 2 steps) and 22 s (16 atoms, 12 k-points, cell with vacuum, 3 steps) on 16 vCPUs.", "r²SCAN+rVV10 single point with band energies, 3 runs (16 atoms, 12 k-points, spin-polarised, cell with vacuum): from 28 s (bands at 34 k-points) to 36 s (bands at 44 k-points) on 16 vCPUs (AMD EPYC), summing to 92 s.", "HSE06 single point with band energies (16 atoms, 8 k-points, bands at 3 k-points, spin-polarised, cell with vacuum): 2.0 min on 32 vCPUs (Intel Xeon).", "HSE06 single point (32 atoms, 8 k-points, spin-polarised): 49 s on 32 vCPUs (Intel Xeon).", "Together these used 2.6 vCPU-hours."]}}